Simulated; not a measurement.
{"material": "amorphous SiO₂/largely crystalline HfO₂ with an oxide layer of 50% Lu and 50% Nb", "family": "dipole layers between amorphous silica and largely crystalline hafnia", "design": {"dopant": "Nb", "codopant": "Lu", "share": 50}, "added_cations_1e14_per_cm2": {"Lu": 3.63, "Nb": 3.63}, "method": "Learned potentials made this structure. NEP89 quenched the two films, and PET-MAD relaxed them, and then, with every mass set to 25 u, melted the middle of the stack at 5000 K, held it at 3200 K for 4.5 ps, cooled it to 1400 K in 9 ps and then to 100 K, and relaxed it. r²SCAN at 500 eV (PAW, Γ point, dipole correction) then relaxed it for up to 12 steps, towards 0.12 eV/Å. Atoms tagged 0 stayed where the potentials put them, and those tagged 2 moved as one body. The undoped stacks' and crystalline oxides' values were calculated beforehand in the DFT code, with the same PAW files. A threshold shift is the vacuum step of a blank, which is the same stack with a layer of HfO₂, less this stack's.", "check_against_measurements": "This method missed its check: for six elements, differences between mean shifts were 0.32 V off, where 0.25 was allowed and predicting no change gives 0.44. That supports a large change's direction, and not its size. The other quantities are unchecked. No measured shift was compared for Lu. No measured shift was compared for Nb.", "limits": "There is no silicon channel, gate metal or fixed charge, and the layer was put at the interface by hand. The potentials have no explicit long-range electrostatics. PET-MAD's energies favour large dipoles more than r²SCAN's do, so it probably exaggerates differences between layers. The slab's free faces can set its gap. The melt's height is fixed by an assumed volume for each oxide, which the added thickness mostly repeats.", "note": "This is one small glass. Its step scatters from glass to glass by 0.6 to 1.2 V, depending on the layer, so only the mean of many is a prediction. A state's shares are as the DFT code divides it among the atoms, and another division would give other shares.", "zero_of_the_shifts": "The blank only adds HfO₂ to HfO₂, which should shift nothing, yet its vacuum step lies 0.26 ± 0.05 V from that of the stack with no layer, for an unknown cause. So the zero of these shifts is unsure by about that much, and those from the blank were mostly more negative than the measured ones.", "threshold_shift_of_all_cells_V": {"mean": 0.104, "standard_error": 0.074, "cells": 128, "mean_from_the_stack_with_no_layer": 0.369}, "r2SCAN": {"vacuum_step_hafnia_less_silica_eV": -0.705, "slab_gap_eV": 2.939, "highest_filled_state_shares": {"Si": 0.0, "O": 0.94, "Hf": 0.06, "Lu": 0.0, "Nb": 0.0}, "lowest_empty_state_shares": {"Si": 0.03, "O": 0.32, "Hf": 0.0, "Lu": 0.0, "Nb": 0.65}, "threshold_shift_V": -0.456, "largest_force_left_eV_per_angstrom": 0.106, "dopants": {"Lu": {"effective_coordination_number": 5.29, "oxygen_bond_angstrom": 2.204, "share_of_its_oxygens_on_Si": 0.45, "share_of_its_oxygens_on_Hf": 0.65}, "Nb": {"effective_coordination_number": 4.33, "oxygen_bond_angstrom": 1.898, "share_of_its_oxygens_on_Si": 0.42, "share_of_its_oxygens_on_Hf": 0.37}}, "Si_O_Si_bridges": 38, "oxygens_on_one_Si": 20, "O_O_bonds": 0}, "structure_from_the_learned_potentials": {"cell_angstrom": [10.5, 10.5, 30.0], "elements": "Si Si O O Si O Si O Si Si O O O O O O Si O O Si O O Si O O O O O Si O O O O Si O O Si Si O O Si O Si Si O O Si Si O O O O O O Si O O O O O O O Si O O Si O Si Si O O Si O O O O O O Hf O Hf O O O Hf O O O O O O O Hf O O Hf O O O Hf O Hf Hf Hf Hf O Hf O Hf Hf O Hf O O O O O Hf O O Hf Hf O O Hf Hf O O O O O O O O O Hf Hf O O O Hf O Hf Hf Lu O Lu O O O O Nb O O O Lu O O O Nb O O O Lu O Nb O Nb", "tags": "010100001110000111011110010011111110011000011100010101100011100111101110222111122111211111221222111121221221211221212112212121111211122211211112111111111111111111111111", "positions_angstrom": [[4.026, 0.804, 6.285], [8.942, 4.18, 10.751], [7.85, 9.579, 5.439], [0.661, 9.422, 12.425], [6.425, 9.243, 6.197], [7.815, 1.216, 8.653], [9.622, 6.257, 6.114], [5.628, 2.714, 8.932], [3.514, 6.952, 13.298], [3.181, 3.265, 14.619], [0.054, 9.598, 15.134], [0.784, 2.546, 5.594], [5.471, 4.987, 5.645], [0.204, 5.222, 5.414], [9.85, 6.064, 7.733], [4.199, 7.399, 8.858], [7.012, 2.209, 9.643], [2.093, 9.345, 8.926], [6.724, 6.075, 7.706], [5.68, 6.641, 8.978], [10.313, 4.62, 9.949], [3.451, 3.233, 13.018], [9.66, 3.716, 17.474], [9.876, 7.841, 5.767], [8.093, 5.905, 5.605], [5.41, 0.931, 13.34], [2.8, 4.302, 5.533], [1.184, 4.244, 7.607], [7.37, 8.549, 11.001], [6.781, 1.44, 11.058], [1.604, 6.52, 9.033], [3.568, 3.46, 10.351], [2.084, 6.137, 13.194], [4.624, 3.929, 9.238], [3.061, 8.562, 13.393], [3.598, 0.368, 7.818], [8.024, 10.09, 8.562], [2.252, 9.252, 12.121], [7.955, 0.306, 13.346], [4.524, 2.376, 6.129], [1.084, 0.961, 5.897], [5.212, 10.276, 5.813], [9.383, 9.387, 6.009], [10.292, 2.81, 12.983], [8.241, 5.379, 11.547], [2.071, 4.364, 15.086], [1.238, 4.073, 5.995], [2.177, 0.593, 8.607], [4.113, 4.438, 7.786], [4.17, 6.811, 14.786], [6.049, 7.687, 5.798], [5.419, 5.245, 9.821], [2.629, 0.649, 5.417], [8.248, 9.457, 10.0], [1.127, 5.362, 14.219], [6.734, 9.429, 7.799], [9.28, 9.691, 7.614], [1.032, 0.646, 7.485], [7.921, 3.536, 9.69], [0.726, 4.098, 17.882], [2.575, 8.107, 10.999], [10.432, 10.447, 5.316], [4.257, 4.004, 6.228], [9.229, 2.944, 11.794], [6.608, 7.37, 10.154], [2.586, 7.844, 9.373], [2.025, 1.544, 9.827], [0.467, 5.274, 8.627], [6.554, 0.476, 12.35], [8.428, 8.118, 12.133], [9.475, 2.258, 16.752], [6.55, 6.152, 6.112], [5.482, 9.808, 23.872], [7.948, 8.389, 22.53], [2.932, 9.932, 23.986], [4.082, 3.027, 20.225], [8.868, 4.89, 16.661], [0.278, 1.226, 22.059], [8.144, 1.625, 15.2], [10.455, 9.959, 24.028], [9.784, 1.385, 23.676], [5.522, 9.176, 15.57], [0.134, 8.196, 21.946], [3.98, 6.676, 19.854], [9.551, 4.722, 23.543], [1.916, 7.372, 16.11], [0.753, 8.732, 17.944], [9.13, 9.812, 19.619], [5.435, 8.263, 21.754], [0.181, 4.822, 21.904], [3.043, 6.589, 23.913], [7.972, 4.537, 22.359], [10.465, 8.362, 19.773], [0.547, 3.048, 23.822], [8.416, 6.415, 24.003], [6.703, 9.993, 22.302], [8.978, 4.058, 18.946], [6.577, 1.761, 18.798], [5.412, 4.99, 21.862], [2.455, 2.944, 18.612], [5.511, 1.333, 22.067], [4.895, 5.002, 19.837], [4.187, 8.271, 23.424], [1.877, 3.044, 22.296], [7.69, 0.008, 18.569], [2.7, 8.298, 22.01], [1.588, 9.995, 22.379], [10.487, 4.346, 13.544], [4.239, 1.085, 23.676], [9.411, 9.303, 13.39], [6.581, 6.537, 19.971], [9.609, 8.064, 23.58], [0.356, 6.474, 23.884], [3.959, 8.259, 17.835], [2.777, 4.836, 22.069], [7.961, 3.34, 14.475], [5.764, 1.775, 24.684], [5.042, 1.246, 20.015], [6.328, 4.48, 18.414], [8.634, 2.994, 24.384], [6.913, 6.363, 22.486], [0.157, 4.963, 19.895], [8.022, 0.905, 22.955], [4.08, 10.012, 19.85], [4.306, 4.972, 23.578], [7.856, 5.949, 18.381], [4.51, 3.253, 15.516], [1.378, 9.737, 20.304], [1.272, 6.562, 20.19], [3.463, 3.049, 23.747], [9.284, 6.515, 19.76], [2.878, 9.968, 16.062], [10.125, 1.686, 14.138], [5.535, 6.801, 23.86], [2.717, 1.18, 22.155], [1.67, 6.499, 22.315], [5.409, 3.034, 17.346], [6.542, 10.196, 20.328], [5.995, 4.328, 24.364], [1.4, 3.289, 20.264], [10.44, 7.938, 16.245], [6.557, 8.89, 18.17], [5.179, 8.232, 19.672], [6.824, 2.842, 23.445], [8.489, 5.35, 14.548], [2.601, 1.765, 14.894], [4.606, 0.718, 15.218], [1.144, 2.434, 12.166], [5.921, 3.828, 12.159], [4.087, 1.612, 18.033], [2.952, 0.249, 11.929], [7.132, 8.394, 16.258], [3.806, 4.292, 18.03], [1.513, 1.326, 17.833], [8.526, 8.068, 14.873], [2.456, 9.98, 18.467], [0.012, 6.324, 14.899], [8.871, 7.584, 17.447], [4.522, 6.487, 12.162], [2.828, 2.136, 11.554], [8.14, 10.206, 16.583], [6.369, 1.642, 16.128], [6.665, 6.678, 16.735], [0.96, 0.917, 15.833], [6.262, 9.497, 11.717], [6.248, 5.505, 12.055], [6.728, 6.021, 13.741], [3.556, 8.156, 16.039]]}, "structure_after_r2SCAN": {"cell_angstrom": [10.5, 10.5, 30.0], "elements": "Si Si O O Si O Si O Si Si O O O O O O Si O O Si O O Si O O O O O Si O O O O Si O O Si Si O O Si O Si Si O O Si Si O O O O O O Si O O O O O O O Si O O Si O Si Si O O Si O O O O O O Hf O Hf O O O Hf O O O O O O O Hf O O Hf O O O Hf O Hf Hf Hf Hf O Hf O Hf Hf O Hf O O O O O Hf O O Hf Hf O O Hf Hf O O O O O O O O O Hf Hf O O O Hf O Hf Hf Lu O Lu O O O O Nb O O O Lu O O O Nb O O O Lu O Nb O Nb", "tags": "010100001110000111011110010011111110011000011100010101100011100111101110222111122111211111221222111121221221211221212112212121111211122211211112111111111111111111111111", "positions_angstrom": [[4.026, 0.804, 6.285], [9.013, 4.095, 10.792], [7.85, 9.579, 5.439], [0.729, 9.369, 12.341], [6.425, 9.243, 6.197], [7.815, 1.216, 8.653], [9.622, 6.257, 6.114], [5.628, 2.714, 8.932], [3.591, 6.876, 13.218], [3.274, 3.201, 14.571], [0.166, 9.466, 15.025], [0.784, 2.546, 5.594], [5.471, 4.987, 5.645], [0.204, 5.222, 5.414], [9.85, 6.064, 7.733], [4.228, 7.389, 8.834], [7.007, 2.203, 9.651], [2.108, 9.336, 8.931], [6.724, 6.075, 7.706], [5.698, 6.626, 8.98], [10.324, 4.611, 9.947], [3.533, 3.187, 12.973], [9.768, 3.674, 17.332], [9.876, 7.841, 5.767], [8.093, 5.905, 5.605], [5.434, 0.86, 13.314], [2.8, 4.302, 5.533], [1.184, 4.244, 7.607], [7.414, 8.506, 10.982], [6.76, 1.39, 11.035], [1.615, 6.51, 9.004], [3.566, 3.461, 10.338], [2.2, 6.006, 13.058], [4.626, 3.928, 9.236], [3.105, 8.472, 13.352], [3.598, 0.368, 7.818], [8.024, 10.09, 8.562], [2.321, 9.186, 12.072], [7.995, 0.241, 13.268], [4.524, 2.376, 6.129], [1.084, 0.961, 5.897], [5.212, 10.276, 5.813], [9.383, 9.387, 6.009], [10.398, 2.66, 12.933], [8.38, 5.238, 11.738], [2.196, 4.329, 15.043], [1.238, 4.073, 5.995], [2.177, 0.593, 8.607], [4.113, 4.438, 7.786], [4.236, 6.7, 14.704], [6.049, 7.687, 5.798], [5.438, 5.23, 9.807], [2.629, 0.649, 5.417], [8.263, 9.455, 9.994], [1.248, 5.267, 14.117], [6.734, 9.429, 7.799], [9.28, 9.691, 7.614], [1.032, 0.646, 7.485], [7.911, 3.539, 9.755], [0.842, 4.025, 17.734], [2.638, 8.037, 10.963], [10.432, 10.447, 5.316], [4.257, 4.004, 6.228], [9.36, 2.792, 11.719], [6.678, 7.31, 10.14], [2.609, 7.825, 9.34], [2.052, 1.551, 9.816], [0.467, 5.274, 8.627], [6.578, 0.41, 12.322], [8.492, 8.056, 12.082], [9.561, 2.199, 16.646], [6.55, 6.152, 6.112], [5.62, 9.755, 23.744], [8.086, 8.336, 22.401], [3.07, 9.878, 23.857], [4.231, 2.973, 20.092], [8.991, 4.839, 16.494], [0.413, 1.189, 21.928], [8.214, 1.565, 15.11], [10.593, 9.906, 23.9], [9.922, 1.332, 23.547], [5.609, 9.094, 15.466], [0.265, 8.12, 21.816], [4.123, 6.622, 19.745], [9.689, 4.669, 23.414], [2.027, 7.23, 16.07], [0.869, 8.686, 17.816], [9.232, 9.726, 19.492], [5.571, 8.217, 21.63], [0.317, 4.769, 21.774], [3.182, 6.536, 23.784], [8.11, 4.484, 22.23], [10.587, 8.301, 19.645], [0.685, 2.995, 23.693], [8.555, 6.361, 23.875], [6.842, 9.94, 22.174], [9.1, 4.02, 18.806], [6.688, 1.721, 18.698], [5.56, 4.924, 21.735], [2.552, 2.89, 18.469], [5.65, 1.28, 21.938], [5.024, 4.944, 19.724], [4.325, 8.218, 23.295], [2.015, 2.991, 22.168], [7.815, -0.031, 18.447], [2.838, 8.245, 21.881], [1.726, 9.942, 22.25], [10.637, 4.192, 13.484], [4.377, 1.032, 23.548], [9.485, 9.261, 13.324], [6.718, 6.498, 19.851], [9.747, 8.011, 23.452], [0.495, 6.421, 23.756], [4.081, 8.215, 17.731], [2.915, 4.783, 21.94], [8.09, 3.261, 14.338], [5.902, 1.722, 24.555], [5.161, 1.179, 19.905], [6.459, 4.428, 18.309], [8.772, 2.941, 24.256], [7.051, 6.31, 22.357], [0.289, 4.911, 19.771], [8.161, 0.851, 22.826], [4.196, 9.946, 19.767], [4.444, 4.919, 23.449], [7.984, 5.888, 18.275], [4.617, 3.151, 15.439], [1.485, 9.676, 20.186], [1.411, 6.492, 20.047], [3.601, 2.996, 23.618], [9.414, 6.458, 19.652], [2.936, 9.875, 15.97], [10.193, 1.518, 14.064], [5.673, 6.748, 23.731], [2.855, 1.127, 22.026], [1.808, 6.446, 22.186], [5.529, 2.973, 17.278], [6.673, 10.155, 20.2], [6.133, 4.274, 24.235], [1.549, 3.246, 20.133], [10.556, 7.83, 16.147], [6.679, 8.868, 18.054], [5.309, 8.183, 19.552], [6.962, 2.789, 23.316], [8.613, 5.286, 14.332], [2.658, 1.719, 14.856], [4.669, 0.66, 15.221], [1.26, 2.247, 12.175], [5.939, 3.782, 12.082], [4.188, 1.521, 17.912], [3.054, 0.156, 11.852], [7.227, 8.329, 16.146], [3.928, 4.225, 17.915], [1.603, 1.258, 17.743], [8.606, 7.978, 14.761], [2.586, 9.925, 18.359], [0.134, 6.27, 14.726], [8.988, 7.503, 17.336], [4.631, 6.493, 12.082], [2.942, 2.059, 11.53], [8.259, 10.132, 16.458], [6.472, 1.571, 16.062], [6.74, 6.643, 16.683], [1.04, 0.779, 15.767], [6.288, 9.425, 11.699], [6.313, 5.452, 12.031], [6.73, 5.908, 13.744], [3.641, 8.059, 15.942]]}, "run_times": ["melt and quench of 2 cells with the learned potential PET-MAD, 64 runs (168 atoms): 2,389 to 7,216 s each on 4 vCPUs (AMD EPYC, Intel Xeon).", "r²SCAN relaxation, 128 runs (168 atoms): 129 to 948 s each on 16 vCPUs (AMD EPYC, Intel Xeon).", "HSE06 single point, 4 runs (168 atoms): 418 to 875 s each on 16 vCPUs (AMD EPYC, Intel Xeon)."]}